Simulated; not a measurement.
{"fragment": "Hf(HI)(NH)", "formula": "HfH2NI", "face": "HfN(100)", "about": "Part of a network of reactions for the thermal atomic layer deposition of HfN on itself. The slab was cut from the crystal at rev-vdW-DF2's lattice (a = 4.529 Å), and is 6.9 Å thick, with its lowest 50% of atoms held and Hf and N outermost. In rev-vdW-DF2 it had the lowest surface energy of 6 endings with the film's own formula, of 6 low-index faces that aren't polar, each in its smallest cell. In rev-vdW-DF2's tests of this slab with Cl, CO and an adatom, a finer k-mesh than the energies' moved an energy of adsorption by up to 0.02 eV (1.1%), a wider cell (where the site was the same) by 0.01 eV (0.6%), and more held layers by 0.07 eV (3.0%), where the percentages are of those energies' mean size. Its low work function can bring the program's warning of density in the vacuum, but 7.5 Å more vacuum moved the energies of NH₃, NH₂ and Br by at most 0.001 eV (0.1% of their binding). Vibrations are taken on a rigid slab, so by the reduced mass the stretch of a bond to one of its N, other than H's, can be a quarter or more too low.", "method": "Plane-wave PAW DFT. rev-vdW-DF2 made the structures and vibrations, from starts that learned potentials proposed, and r²SCAN+rVV10, optB88-vdW and RPBE are single points on those structures. optB88-vdW is close kin to rev-vdW-DF2, so their agreement shows little, and RPBE has no dispersion, so it binds large fragments too weakly. A star marks what is adsorbed. Each fragment is alone in its cell on a clean face, where a film that grows is crowded and rough. Energies are electronic, with no zero-point energy unless they say so. The slab is Hf40N40, with its lowest 40 atoms held, in a cell of 1.03 nm² by 25 Å, with a dipole correction. Its k-mesh is 2×2 shifted for structures and 3×3 for energies, which are extrapolated from a Gaussian smearing of 0.2 eV. Each energy had a search for lower electronic states. rev-vdW-DF2's also tested for a magnet, and the other methods have spin only where it found one. Free molecules and solids were relaxed in rev-vdW-DF2 too, in cells and meshes of their own, and each method has one cutoff for them and the slab. Atoms count as bonded within 1.22 times the sum of their covalent radii plus 0.1 Å, and hollows of different stacking aren't told apart. Wavenumbers are with the slab held still, so by the reduced mass the stretch of a bond to one of its atoms is too low, by up to about half where that atom is much the lighter.", "search": "The learned potential PET-MAD relaxed 112 starts, which were made by docking it at random sites. It then tried 64 changes to the lowest. Another learned potential relaxed 144 more starts. DFT relaxed 5 of the proposed structures.", "known_errors": ["Against 9 binding energies of H, O and small molecules on Ru, Rh and Ir, derived from measurements, the mean absolute error was 0.33 eV (29% of the mean size) in rev-vdW-DF2, 0.49 (43%) in r²SCAN+rVV10, 0.33 (29%) in optB88-vdW and 0.29 (25%) in RPBE. In rev-vdW-DF2, all of them were too strong. RPBE's error is mostly that of NH₃ and two alkanes, which it binds too weakly or not at all. In rev-vdW-DF2, 7 differences between them of over 0.2 eV (0.61 on average) were 25% off, and 100% had the right sign. So rev-vdW-DF2 missed our pass mark (0.2 eV and 25%, with differences under 50% off and 85% right in sign). Trends between faces are barely tested. No measured case had a halogen, a precursor or a large ligand, or was on Mo or a compound.", "In all 26 whole reactions that were checked against tabulated enthalpies (of metal halides, carbonyls and RuO₄), all four methods put the way from the gaseous precursor to the film too far uphill, by a mean 1.6 to 1.9 eV a molecule (47% to 57% of the mean size). Their spread doesn't show this error, and how it's shared among the steps is unknown.", "A random 75 early fragments were searched again, about three times as hard and from another seed. In rev-vdW-DF2 that found a state over 0.1 eV lower (3% of a mean formation energy) in 6 of them, by at most 0.8 eV. The larger ones among them had had about 50 to 65 starts on PET-MAD, where later ones have 112."], "first_starts_that_became_something_else_on_PET-MAD": {"Hf(NH)I* + H*": 80, "HfH(NH)I*": 8}, "formation_energy_eV": {"reaction": "Hf(solid) + HI(g) + NH3(g) → Hf(HI)(NH)* + H2(g)", "rev-vdW-DF2": -0.98, "r²SCAN+rVV10": -1.38, "optB88-vdW": -1.28, "RPBE": -0.16, "range": "1.22 eV, 128% of their mean size (0.40 eV without RPBE)", "signs": "agree"}, "in_rev-vdW-DF2": {"bonded": "Hf to 4 Hf and 1 N; I to 1 Hf; N to 1 Hf", "bonds_to_the_slab_Å": {"Hf1–N(s)": [2.1], "Hf1–Hf(s)": [3.07, 3.17, 3.17, 3.17], "I2–Hf(s)": [3.35], "N4–Hf(s)": [2.09]}, "own_bonds_Å": {"Hf1–I2": 2.85, "I2–H3": 1.94, "Hf1–N4": 2.0, "N4–H5": 1.02}, "bader_charge_e": -0.53, "bader_charges_e": {"Hf1": 1.18, "I2": -0.39, "H3": -0.19, "N4": -1.48, "H5": 0.36}, "work_function_eV": {"clean": 2.87, "with_it": 3.77}, "d_band_centre_of_the_bonded_atoms_when_clean_eV": 1.44, "moment_of_the_cell_μB": 0.62, "largest_move_of_a_slab_atom_Å": 0.26, "wavenumbers_cm-1": "20 41 64 70 126 157 172 211 351 353 442 552 609 893 3437", "poses_and_their_eV_above_it_on_the_structures_mesh": [["Hf to 4 Hf and 1 N; I to 1 Hf; N to 1 Hf", 0.0], ["Hf to 4 Hf and 1 N; N to 1 Hf", 0.18]], "structure_Å": "Hf1 0.00 0.00 2.09; I2 1.16 2.32 3.29; H3 1.11 2.27 5.22; N4 -0.89 -1.79 2.17; H5 -1.17 -2.38 2.96; Hf(s) -1.05 -2.10 0.11; Hf(s) 1.05 2.07 -0.06; Hf(s) -2.09 1.05 -0.04; Hf(s) 2.09 -1.05 -0.04; N(s) 0.00 -0.02 -0.01"}, "doubts": ["Some of these results are doubtful; see the notes after them."], "notes_on_the_results": {"doubts": ["In DFT 1 of its 5 starts didn't stay whole, and the lowest of those became Hf(NH)I* + H*, so this minimum may be a high and short-lived one, whose energy is no guide to how strongly the face binds it."]}, "run_times": ["a search for a fragment's poses with the learned potential PET-MAD (85 atoms): 749 s on 16 vCPUs (Intel Xeon).", "relaxations with a learned potential, and not DFT (85 atoms): 38 s on one shared H100.", "rev-vdW-DF2 relaxation of a slab, 6 runs (80 to 85 atoms): 41 to 852 s each on 16 vCPUs (AMD EPYC, Intel Xeon).", "rev-vdW-DF2 single point on a slab, with a search for lower electronic states, 3 runs (80 to 85 atoms): 50 to 1,330 s each on 16 vCPUs (AMD EPYC, Intel Xeon).", "r²SCAN+rVV10 single point on a slab, with a search for lower electronic states, 2 runs (80 to 85 atoms): 185 to 1,659 s each on 16 vCPUs (AMD EPYC, Intel Xeon).", "optB88-vdW single point on a slab, with a search for lower electronic states, 2 runs (80 to 85 atoms): 68 to 721 s each on 16 vCPUs (AMD EPYC, Intel Xeon).", "RPBE single point on a slab, with a search for lower electronic states, 2 runs (80 to 85 atoms): 60 to 633 s each on 16 vCPUs (AMD EPYC, Intel Xeon).", "rev-vdW-DF2 force constants of an adsorbate by finite differences in the DFT code (85 atoms): 706 s on 16 vCPUs (Intel Xeon)."]}